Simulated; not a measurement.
{"formula": "Ag3NSeO3", "space_group": "R3c", "property": "point defect", "of": {"defect": "S on N's site"}, "method": {"name": "r²SCAN supercell at one k-point, searched from several starting structures in PBEsol, relaxed in VASP, given its energies by single points in our DFT code, corrected for its size, and set against HSE06's band edges", "program": "VASP 6.6.1 for the supercells' structures, with our DFT code for their energies, our DFT code for the band edges and the permittivity, and pydefect 0.10.1 for the correction", "known_error": "Twenty donors' levels were 0.15 eV from measured ones on average, but the seven deeper than 0.1 eV were 0.4 off and the worst 1.4; formation energies were 0.5 eV off for Schottky and Frenkel pairs, nearly all in halides, and a like calculation of neutral oxygen vacancies was 0.8 eV off. All those tests but the oxygen vacancies' had VASP's energies for the supercells, and not our DFT code's. The cells weren't relaxed again in our DFT code, which would usually change the energies only slightly. A capture's relaxation and emission peak are more sensitive to that."}, "notes": ["Charges from +1 to −1 were calculated, in a supercell of 64 atoms whose images lie 10.5 Å apart. There, at one mean-value k-point, away from Γ, VASP relaxed twelve defect structures with PBEsol, and then, with r²SCAN, the best at each charge that the defect held. A relaxation stops, often at its first step in the second functional, once it is predicted to gain under 4 meV more in the first or 8 meV in the second, and that gain is counted. One that runs out of steps may have up to 50 meV left. The size correction (after Kumagai and Oba) uses a static permittivity of 8.1 to 10.6 by axis.", "Only the nearest neighbours are listed, so longer bonds may be left out.", "The remaining notes are on the crystal's structure and ground state.", "r²SCAN puts Cu's and Ag's filled d levels too high, so such a compound's gap is typically 0.8 to 1.5 eV too narrow, and can close."], "caution": "Some of these results are doubtful; see the notes after them.", "structure": {"cell": {"a": 8.462, "c": 11.555}, "sites": [["Ag", "18b", 0.0609, 0.2614, 0], ["N", "6a", 0, 0, 0.068], ["Se", "6a", 0, 0, 0.2174], ["O", "18b", 0.0733, 0.2086, 0.2726]], "relaxed_in": "r²SCAN", "starting_structure": "a measured one from the Crystallography Open Database"}, "values": {"host_band_gap_eV": 1.85, "stable_charges": [1, 0, -1], "transition_levels": [{"charges": "+1/0", "above_valence_band_eV": 1.02, "below_conduction_band_eV": 0.83}, {"charges": "0/-1", "above_valence_band_eV": 1.33, "below_conduction_band_eV": 0.52}], "formation_energy_with_fermi_level_at_valence_band_top_eV": {"+1": 1.1, "0": 2.12, "-1": 3.45}, "formation_energy_with_fermi_level_in_mid_gap_eV": 2.03, "growth_for_these_energies": {"chemical_potentials_from_elements_at_0_K_eV": {"S": -3.25, "N": 0.0}, "in_equilibrium_with": ["the phases into which the crystal would decompose, in its place", "elemental Ag", "solid Ag₂SeO₃ from the Materials Project", "solid Ag₂Se from the Materials Project", "solid Ag₃SO₄ from our own calculations"]}, "unpaired_electrons": {"+1": 0, "0": 1, "-1": 0}, "capture_of_a_carrier": {"charge_before": 0, "captures": "hole", "zero_phonon_line_eV": 1.02, "relaxation_energy_eV": null, "mean_phonon_energy_meV": null, "huang_rhys_factor": null, "classical_barrier_to_nonradiative_capture_eV": null, "emission_peak_if_radiative_eV": null, "emission_width_at_300_K_eV": null}}, "ground_state": {"method": "r²SCAN", "program": "our DFT code", "energy_above_hull_meV_per_atom": 327, "magnetic_order": "none"}, "notes_on_the_results": {"notes": ["Aligned by the mean electrostatic potential, HSE06's valence-band top lies 0.63 eV below r²SCAN's, and its conduction-band bottom 0.30 eV above r²SCAN's, whose gap is 0.93 eV with the supercell's settings. Unless it is said below, a deep level stays put while those edges move, so its depth changes by that edge's shift.", "The formation energies and levels are from single points in our DFT code with r²SCAN, at the same k-point, on the structures that VASP relaxed: the perfect cell's and the defect's at charges of +1, 0 and −1. The elements' energies are our DFT code's too, as the chemical potentials are. The structures, the spins, the orbitals that decide which states count and the relaxation that follows a capture are VASP's. So are r²SCAN's own gap and band edges above.", "At a charge of +1, it has 1 Se at 2.22 Å and 3 Ag at 2.37 Å, where N had 1 Se at 1.73 Å and 3 Ag at 2.15 Å. At a charge of 0, with one unpaired electron and 46% of the atoms' spin on one S, it has 3 Ag at 2.32 Å and 1 Se at 2.69 Å, where N had 1 Se at 1.73 Å and 3 Ag at 2.15 Å, and lies 0.7 Å off the site. At a charge of −1, it has 3 Ag at 2.32 Å, where N had 1 Se at 1.73 Å and 3 Ag at 2.15 Å (of which 1 Se is now 3.04 Å away), and lies 1.3 Å off the site.", "By these energies the crystal can't form from N₂ and O₂ at 1000 K and 1 bar (−1.03 eV for N and −1.10 eV for O), so, of the growths that its competing phases allow, the one that needs the least of those gases is taken, whether or not it is the best. These energies put the crystal 325 meV per atom above its competing phases of other formulas, so it is taken as level with them, which narrows the chemical potentials' range or fixes them.", "At a charge of 0 the defect can capture a hole from the valence-band top, which frees 1.02 eV. The energy that the atoms then give to phonons is uncertain, since before they move the captured carrier may lie partly in a band, so it isn't given, and nor is what follows from it. Any error in HSE06's gap passes into these energies.", "No growth is in equilibrium with so unstable a crystal. Its own atoms' chemical potentials are on average 0.33 eV higher than those that are used, and one element's may be many times that, which would shift the formation energies, but not the levels. The supercell's shape and volume were held, and the strain around this S reaches its images, so the formation energies may be too high or too low."]}, "run_times": {"this_property": ["Our DFT code, r²SCAN single point, 5 runs: from 12 s (16 atoms, 50 k-points) to 98 s (64 atoms, 1 k-point, spin-polarised) on 4 vCPUs, summing to 4.3 min.", "Our DFT code, HSE06 single point (16 atoms, 80 k-points): 56 s on 16 vCPUs (AMD EPYC).", "Our DFT code, r²SCAN single point with band energies (16 atoms, 108 k-points, bands at 4 k-points): 10 s on 4 vCPUs (AMD EPYC).", "Our DFT code, r²SCAN DFPT Γ-point phonons, permittivity and Born charges with their ground state (16 atoms, 108 k-points, further k-points of its own for the field's response): 1.9 min on 16 vCPUs (AMD EPYC).", "pydefect, finite-size charge corrections, 13 runs: 2 to 3 s each on 4 vCPUs, summing to 33 s.", "Its runs, timed or not, include those on the perfect crystal, and any on an element, but not those behind its hull of competing phases."]}}